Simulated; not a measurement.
{"film": "amorphous In–Ga–Zn oxide (In:Ga:Zn = 5:1:3)", "defect": "an oxygen vacancy", "method": "Plane-wave PAW DFT in VASP 6.6.1, with the potentials In_d, Ga_d_GW, Zn, O and H, at 450 eV, in a periodic amorphous cell of about 72 metal atoms, made self-consistent at the one k-point (¼, ¼, ¼). Each run begins with a rough one in PBEsol, which in a charged cell gives a BRMIX warning, as it starts from neutral atoms. Every run is a single point at a structure that r²SCAN relaxed in our DFT code, in a cell that a learned potential had quenched. A defect's structure is a minimum from a search about one site. It needn't be the lowest there, nor its charge the stable one. The cell has one defect for about 100 O, and a uniform background cancels any charge. Its O are matched to the perfect film's by the least movement, which also names any vacant site, and a distance from the defect is from the nearest of that site and its H. The O K edge is the absorption of X-rays by one O's 1s electron, in the dipole approximation, as the mean of three polarisations. The cell is made self-consistent, without spin, with a whole 1s electron or half of one taken from that O and from the cell, in the meta-GGA r²SCAN or LAK. With that density held, the empty levels are found at four special k-points. A line's energy is its level, plus the cost in total energy of the whole hole in the same functional, plus one constant for each method, which puts crystalline ZnO's highest peak at 537.6 eV, the median of seven published spectra, which span 1.1 eV. Lines are Gaussians, 1 eV wide at half height, and there are no vibrations or excitations of a second electron. Everything is for 528 to 548 eV. The edge is where the cross-section first reaches 0.25 Mb, the mean energy is weighted by it, and a peak is a maximum that stands out by 3% of the highest. An initial-state shift is the depth of r²SCAN's 1s level with no hole, less the mean in the perfect cell. For that, the levels of the half of the atoms that lie furthest from the defect are aligned with the perfect cell's. The O is the hydroxyl's, or at a vacancy the one within 4 Å whose level the vacancy changes most, up or down. It's compared with the O at the same site of the perfect film. A film's spectrum would be the mean over all its O. The initial-state shifts aren't corrected for the charged defect's periodic images or background. In, Ga and Zn count as bonded to O within 2.65, 2.35 and 2.5 Å, and to H within 2.45, 2.2 and 2.25, and H to O within 1.3.", "film's_making": "The film is modelled by 6 cubic, periodic and stoichiometric cells of 168 atoms, with no surface and no hydrogen of their own. A learned potential cooled each from a melt, at 10 K/ps from 1,900 to 700 K, at no pressure. 2 more of this film's cells were dropped for beginning to crystallise. r²SCAN relaxed the cells to zero pressure, though a cube keeps a shear stress of about 1 GPa, and aged them: it put a vacancy (neutral, and +2) or a proton at each O, or a hydride beside each metal atom, relaxed, undid that and relaxed again, and kept any form that was over 0.04 eV lower with no O–O or metal–metal bond. A wider search can still find lower ones. A sputtered or ALD film isn't made so, and its structure may differ.", "known_errors": "At three sites in r²SCAN with a whole hole, a 3×3×3 mesh in place of the four k-points changed the cross-section by 1% on average, and moved the edge and peaks by at most 0.1 eV, though a faint peak can come or go. No larger cell was tried, and no second code has repeated a spectrum.", "lab_check": "Six measured peaks of crystalline β-Ga₂O₃, In₂O₃ and Mg(OH)₂ were compared with our nearest ones. On the scale that we had fixed beforehand, from the highest peaks of ZnO and MgO, r²SCAN's with a whole hole were 1.0 eV off on average, or 30% of the peaks' spacing, which misses our bar of 15%. That matched different peaks of MgO, so after seeing the spectra we set the scale here on ZnO alone. On it the miss is 0.5 eV (15%) with a whole hole in either functional, which is no fresh test. Half a hole does as well on the oxides, but gives no separate first peak in the hydroxide. The heights weren't checked, and we found no measured spectrum of a film like these or of a defect.", "series": "O K edges: oxygen vacancies in amorphous In–Ga–Zn oxide (In:Ga:Zn = 5:1:3)", "cell": {"name": "cell 5, site 89", "atoms_with_no_defect": "In40 Ga8 Zn24 O96", "side_Å": 12.97, "film's_density_g/cm³": 6.31}, "charge": "+2", "metals_about_the_vacant_site_in_the_perfect_film": "In2Zn2", "atoms_within_4_Å_of_the_defect_or_described_below,_by_their_numbers_in_this_cell,_xyz_in_Å": "the vacant site: 0.00 0.00 0.00; Zn 66: 0.30 1.35 -1.09; O 92: -0.33 -1.72 0.42; O 129: 1.83 0.25 -0.73; O 148: -1.52 1.08 -0.77; Zn 58: -1.39 -1.01 -1.06; In 23: 1.76 -1.54 0.27; In 5: -0.51 -0.51 2.24; O 163: 1.57 -0.95 2.41; O 162: -1.73 1.27 2.20; Ga 44: -2.64 1.60 0.61; O 108: 2.24 1.64 1.66; O 80: -0.68 -2.10 -2.58; O 147: 1.57 2.84 -1.04; O 116: 0.07 1.52 -3.06; Ga 40: 2.91 1.85 -0.05; O 154: -2.43 -1.47 2.00; O 150: 2.42 -2.25 -1.71; Zn 65: 2.91 -0.39 -2.38; O 103: -3.23 -1.67 -1.16; Zn 52: -1.98 1.95 -2.73; In 18: -0.39 -0.36 -3.90", "about_this_form": ["A wider search in r²SCAN has since found a lower form at this site and charge.", "The film doesn't go back once this defect is undone, so its changes include a lasting rearrangement."], "O": "atom 92", "is": "the most changed O within 4 Å", "neighbours_(and_how_many_O_each_metal_has)": "Zn at 1.95 Å (4 O), In at 2.10 Å (5 O), In at 2.20 Å (5 O), In at 2.37 Å (6 O)", "from_the_defect_Å": 1.8, "in_the_perfect_film": "Zn at 2.00 Å (4 O), In at 2.18 Å (6 O), In at 2.22 Å (6 O), In at 2.25 Å (5 O)", "moved_from_there_Å": 1.13, "initial-state_shift_in_r²SCAN_eV": 0.34, "of_which_the_change_from_the_perfect_film_eV": 0.82, "absorption_in_the_perfect_film": {"cross-section_in_Mb_at_every_0.5_eV_from_528_eV": {"r²SCAN, whole hole": "0.00 0.00 0.00 0.00 0.02 0.06 0.16 0.34 0.58 0.79 0.78 0.64 0.59 0.58 0.55 0.54 0.57 0.67 0.78 0.91 0.98 0.96 0.90 0.78 0.67 0.60 0.53 0.45 0.40 0.38 0.36 0.32 0.29 0.28 0.27 0.26 0.27 0.26 0.28 0.32 0.32", "r²SCAN, half a hole": "0.00 0.00 0.01 0.02 0.06 0.13 0.23 0.38 0.60 0.80 0.80 0.69 0.62 0.59 0.57 0.57 0.63 0.73 0.87 0.99 1.10 1.17 1.12 1.00 0.89 0.82 0.70 0.59 0.54 0.51 0.46 0.40 0.36 0.33 0.31 0.32 0.31 0.31 0.35 0.37 0.35", "LAK, whole hole": "0.00 0.00 0.00 0.00 0.02 0.07 0.17 0.34 0.57 0.76 0.74 0.61 0.57 0.56 0.55 0.54 0.57 0.65 0.75 0.89 0.96 0.94 0.86 0.75 0.64 0.58 0.52 0.44 0.39 0.37 0.35 0.31 0.28 0.27 0.26 0.26 0.27 0.26 0.28 0.32 0.31"}, "peaks_in_eV_(and_Mb)": {"r²SCAN, whole hole": "532.7 (0.82), 538.1 (0.98)", "r²SCAN, half a hole": "532.7 (0.83), 538.5 (1.17)", "LAK, whole hole": "532.7 (0.78), 538.0 (0.96)"}, "edge_eV": {"r²SCAN, whole hole": 531.28, "r²SCAN, half a hole": 531.08, "LAK, whole hole": 531.26}, "mean_energy_eV": {"r²SCAN, whole hole": 538.28, "r²SCAN, half a hole": 538.49, "LAK, whole hole": 538.29}}, "absorption_with_the_defect": {"cross-section_in_Mb_at_every_0.5_eV_from_528_eV": {"r²SCAN, whole hole": "0.00 0.00 0.00 0.00 0.00 0.02 0.09 0.25 0.56 0.88 0.95 0.79 0.69 0.64 0.58 0.61 0.67 0.72 0.80 0.86 0.89 0.84 0.66 0.47 0.41 0.41 0.39 0.38 0.38 0.36 0.34 0.36 0.37 0.36 0.38 0.42 0.41 0.36 0.34 0.33 0.34", "r²SCAN, half a hole": "0.00 0.00 0.00 0.00 0.02 0.07 0.17 0.35 0.62 0.91 0.95 0.82 0.77 0.71 0.66 0.70 0.74 0.82 0.92 1.04 1.11 1.05 0.81 0.63 0.58 0.53 0.50 0.49 0.46 0.42 0.42 0.44 0.43 0.41 0.46 0.47 0.45 0.40 0.38 0.38 0.38", "LAK, whole hole": "0.00 0.00 0.00 0.00 0.01 0.03 0.10 0.28 0.59 0.87 0.89 0.76 0.70 0.63 0.56 0.60 0.65 0.70 0.79 0.83 0.84 0.79 0.62 0.45 0.38 0.39 0.38 0.37 0.37 0.36 0.34 0.36 0.36 0.35 0.37 0.42 0.39 0.35 0.33 0.32 0.33"}, "peaks_in_eV_(and_Mb)": {"r²SCAN, whole hole": "532.8 (0.97), 538.0 (0.89), 545.6 (0.43)", "r²SCAN, half a hole": "532.8 (0.97), 538.0 (1.12), 545.3 (0.48)", "LAK, whole hole": "532.8 (0.92), 537.9 (0.84), 545.6 (0.42)"}, "edge_eV": {"r²SCAN, whole hole": 531.49, "r²SCAN, half a hole": 531.26, "LAK, whole hole": 531.43}, "mean_energy_eV": {"r²SCAN, whole hole": 538.37, "r²SCAN, half a hole": 538.45, "LAK, whole hole": 538.33}}, "change_from_the_perfect_film_eV": {"edge": {"r²SCAN, whole hole": 0.21, "r²SCAN, half a hole": 0.18, "LAK, whole hole": 0.17}, "mean energy": {"r²SCAN, whole hole": 0.08, "r²SCAN, half a hole": -0.04, "LAK, whole hole": 0.04}}, "run_times": ["r²SCAN ground state, with core levels and field gradients, in VASP, 2 runs (167 to 168 atoms): 644 to 848 s each on 16 vCPUs (AMD EPYC, Intel Xeon).", "r²SCAN single point with a core hole, and its absorption at that density, in VASP, 2 runs (167 to 168 atoms): 1,365 to 2,873 s each on 16 vCPUs (AMD EPYC).", "r²SCAN single point with half a core hole, and its absorption at that density, in VASP, 2 runs (167 to 168 atoms): 2,500 to 2,952 s each on 16 vCPUs (AMD EPYC).", "LAK single point with a core hole, and its absorption at that density, in VASP, 2 runs (167 to 168 atoms): 2,524 to 2,993 s each on 16 vCPUs (AMD EPYC, Intel Xeon).", "LAK ground state, with core levels and field gradients, in VASP, 2 runs (167 to 168 atoms): 760 to 1,031 s each on 16 vCPUs (AMD EPYC)."]}